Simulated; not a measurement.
{"formula": "RhPdAuBi", "space_group": "F-43m", "property": "plasma frequency and Fermi velocity", "method": {"name": "r²SCAN", "program": "The DFT code and BoltzTraP2 26.3.1", "known_error": "In our tests on 28 metals, its plasma frequencies missed the measured ones by 13% in the median and were mostly too high, most of all in the magnets Fe and FeSn, at 1.7 and 2.6 times the measured."}, "notes": ["BoltzTraP2 interpolated the bands from 104 irreducible k-points. The sums over the Fermi surface are at 300 K, without spin–orbit coupling. The plasma frequency is Drude's, unscreened. All electrons are taken to have one mean free path λ, which isn't calculated. Correlations that make electrons heavier are left out."], "structure": {"cell": {"a": 6.57}, "sites": [["Rh", "4a", 0, 0, 0], ["Pd", "4b", 0.5, 0.5, 0.5], ["Au", "4c", 0.25, 0.25, 0.25], ["Bi", "4d", 0.75, 0.75, 0.75]], "relaxed_in": "r²SCAN", "starting_structure": "a calculated one from the Alexandria database"}, "values": {"plasma_frequency_eV": 4.8, "rms_fermi_velocity_1e5_m_per_s": 4.49, "resistivity_times_mean_free_path_1e-16_ohm_m2": 10.4}, "ground_state": {"method": "r²SCAN", "program": "dft", "energy_above_hull_meV_per_atom": 118, "magnetic_order": "none"}, "notes_on_the_results": {"notes": ["On their own k-mesh, these sums have 0.78 states per eV and atom at the Fermi level."]}, "run_times": {"this_property": ["r²SCAN single point with band energies, 3 runs (4 atoms, 9×9×9 k-mesh): from 8 s (bands at 45 k-points) to 24 s (bands at 320 k-points) on 4 vCPUs, summing to 40 s.", "BoltzTraP2, band interpolation and Boltzmann transport, 2 runs (4 atoms, 3 bands): 12 s (45 irreducible k-points) and 14 s (104 irreducible k-points) on 4 vCPUs (Intel Xeon).", "Together these used 4.4 vCPU-minutes."]}}